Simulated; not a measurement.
{"formula": "Ag2HgSiTe2Se2", "space_group": "C2", "property": "piezoelectric response", "method": {"name": "r²SCAN+rVV10, from the Berry phases and stresses of strained cells, the Born charges and the vibrations at Γ, at 0 K, with the response to a field in r²SCAN", "program": "dft", "known_error": "In our tests of r²SCAN on three crystals like wurtzite, d₃₃ was 2 to 20% from the measured one, and a soft crystal's coefficients, or those whose electrons' and atoms' parts largely cancel, can be much further off."}, "notes": ["The coefficients are the independent ones of one domain, in Voigt's notation, with x along a and y in the plane of a and b. e is for a held strain, and d for a free crystal. Both change sign in the inverted crystal.", "The values leave out spin–orbit coupling.", "The remaining notes are on the crystal's structure and ground state.", "r²SCAN+rVV10 puts Cu's and Ag's filled d levels too high, so such a compound's gap is typically 0.6 to 1.1 eV too narrow, and can close.", "With spin–orbit coupling a gap in r²SCAN+rVV10 is usually too narrow, so it needn't be nearer the real one than the gap without."], "caution": "Some of these results are doubtful; see the notes after them.", "structure": {"cell": {"a": 13.377, "b": 6.056, "c": 6.024, "beta": 115.11}, "sites": [["Ag", "4c", 0.2454, 0, 0.292], ["Hg", "2a", 0, 0.609, 0], ["Si", "2b", 0, 0.0854, 0.5], ["Te", "4c", 0.1346, 0.8299, 0.8264], ["Se", "4c", 0.1062, 0.2772, 0.3553]], "relaxed_in": "r²SCAN+rVV10", "starting_structure": "a calculated one from the Open Quantum Materials Database"}, "values": {"largest_longitudinal_e_C_per_m2": 0.48, "largest_longitudinal_d_pC_per_N": 27.6, "largest_shear_d_pC_per_N": null, "size_of_hydrostatic_d_pC_per_N": null, "largest_longitudinal_g_mV_m_per_N": 155, "largest_thickness_coupling_k2_percent": 3.2, "largest_shear_thickness_coupling_k2_percent": null, "largest_clamped_film_e31f_C_per_m2": 0.84, "largest_harvesting_figure_GPa": 4.4, "e_C_per_m2": {"e14": -0.02, "e16": 0.19, "e21": -0.16, "e22": -0.21, "e23": -0.39, "e25": -0.35, "e34": 0.58, "e36": -0.44}, "d_pC_per_N": null, "elastic_constants_GPa": {"C11": 44.4, "C12": 25.4, "C13": 22.8, "C22": 48.3, "C23": 33.7, "C33": 59.9, "C44": 12.4, "C55": 11.2, "C66": 17.4, "C15": -5.7, "C25": 0.5, "C35": 5.9, "C46": 2.5}}, "ground_state": {"method": "r²SCAN+rVV10", "program": "dft", "energy_above_hull_meV_per_atom": 67, "magnetic_order": "none"}, "notes_on_the_results": {"notes": ["Strain coefficients, for a free crystal, as calculated but too unsure to count: d₁₄ = −3.6, d₁₆ = 11.2, d₂₁ = −8.1, d₂₂ = 0.6, d₂₃ = −0.4, d₂₅ = −34.9, d₃₄ = 53.2 and d₃₆ = −32.6 pC/N.", "The longitudinal e is largest in size along (x, y, z) = (−0.49, 0.54, 0.69), at +0.48 C/m². Of that, −0.21 comes from the electrons with the atoms held, and +0.69 from the atoms' shifts.", "A plate's most nearly longitudinal thickness vibration has a coupling k² of up to 3.2%, with the plate's normal along (x, y, z) = (−0.54, 0.49, 0.68). Along it, the static permittivity with the cell held is 15.8, and the stiffness against stretching is 50 GPa. A shear thickness vibration's k² is too unsure to count as a result, since a small error in the forces would change it by more than a quarter.", "In a film that its substrate holds in the plane, the transverse coefficient e₃₁,f, which is the charge on its faces for a stretch in the plane, is up to 0.84 C/m² in size, with the film's normal along (x, y, z) = (−0.22, 0.58, 0.78). With that normal, e₃₁,f is −0.84 C/m² for a stretch along (x, y, z) = (0.33, 0.80, −0.50), against −0.46 for one across that. Of the −0.84, −0.21 comes from the electrons with the atoms held, and −0.63 from the atoms' shifts, to which the vibration at 20 cm⁻¹ (50% Hg, 25% Ag and 19% Te, by kinetic energy) gives −0.41. The harvesting figure e₃₁,f²/ε is up to 4.4 GPa, with the normal along (x, y, z) = (−0.37, 0.61, 0.70), where e₃₁,f is 0.83 C/m² in size and the film's relative permittivity is 17.7.", "The strain coefficients d are too unsure to count one by one, since together they would change by more than a quarter with C₁₁, C₂₂, … C₆₆ each 1 GPa stiffer and the vibrations stiffer by their likely error. Most of that change comes from the vibrations, the lowest of which is at 20 cm⁻¹. So stiffened, the largest shear coefficient would be 44.2 pC/N. The largest longitudinal d is less sensitive, and is 27.6 pC/N in size, with the field along (x, y, z) = (−0.38, 0.58, 0.72). A plate's largest voltage coefficient g is less sensitive, and is 155 mV m/N in size, with the field along (x, y, z) = (−0.46, 0.58, 0.67). The hydrostatic coefficient is too unsure to count as a result, since a small error in the forces would change it by more than a quarter. For a field along the polar axis, in whichever sense gives the larger result, the least of the three principal strain coefficients is −13.6 pC/N.", "Those oversensitive figures came out as follows: the shear k² 22.4%, the largest shear coefficient 59.9 pC/N and the hydrostatic coefficient 7.9 pC/N.", "The lowest vibration at Γ, at 20 cm⁻¹, is too near zero to tell whether the crystal would distort."]}, "run_times": {"this_property": ["r²SCAN+rVV10 finite-difference Γ-point phonons with their ground state (8 atoms, 200 k-points): 11 s on one H100 GPU.", "r²SCAN+rVV10 finite-difference Γ-point phonons with their ground state (8 atoms, 720 k-points): 8.1 min on 16 vCPUs (AMD EPYC).", "r²SCAN DFPT permittivity and Born charges with their ground state (8 atoms, 200 k-points, further k-points of its own for the field's response): 8 s on one H100 GPU.", "r²SCAN+rVV10 single point with Berry-phase polarisation, 9 runs (8 atoms, 8×8×8 k-mesh): 20 to 38 s each on 16 vCPUs (AMD EPYC), summing to 4.4 min.", "Together these used 3.3 vCPU-hours and 19 s of an H100."]}}